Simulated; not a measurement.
{"material": "amorphous SiO₂/largely crystalline HfO₂ with an oxide layer of 50% Ce and 50% Te", "family": "dipole layers between amorphous silica and largely crystalline hafnia", "design": {"dopant": "Ce", "codopant": "Te", "share": 50}, "added_cations_1e14_per_cm2": {"Ce": 3.63, "Te": 3.63}, "method": "Learned potentials made this structure. NEP89 quenched the two films, and PET-MAD relaxed them, and then, with every mass set to 25 u, melted the middle of the stack at 5000 K, held it at 3200 K for 4.5 ps, cooled it to 1400 K in 9 ps and then to 100 K, and relaxed it. r²SCAN at 500 eV (PAW, Γ point, dipole correction) then relaxed it for up to 12 steps, towards 0.12 eV/Å. Atoms tagged 0 stayed where the potentials put them, and those tagged 2 moved as one body. The undoped stacks' and crystalline oxides' values were calculated beforehand in the DFT code, with the same PAW files. A threshold shift is the vacuum step of a blank, which is the same stack with a layer of HfO₂, less this stack's.", "check_against_measurements": "This method missed its check: for six elements, differences between mean shifts were 0.32 V off, where 0.25 was allowed and predicting no change gives 0.44. That supports a large change's direction, and not its size. The other quantities are unchecked. No measured shift was compared for Ce. No measured shift was compared for Te.", "limits": "There is no silicon channel, gate metal or fixed charge, and the layer was put at the interface by hand. The potentials have no explicit long-range electrostatics. PET-MAD's energies favour large dipoles more than r²SCAN's do, so it probably exaggerates differences between layers. The slab's free faces can set its gap. The melt's height is fixed by an assumed volume for each oxide, which the added thickness mostly repeats.", "note": "This is one small glass. Its step scatters from glass to glass by 0.6 to 1.2 V, depending on the layer, so only the mean of many is a prediction. A state's shares are as the DFT code divides it among the atoms, and another division would give other shares.", "zero_of_the_shifts": "The blank only adds HfO₂ to HfO₂, which should shift nothing, yet its vacuum step lies 0.26 ± 0.05 V from that of the stack with no layer, for an unknown cause. So the zero of these shifts is unsure by about that much, and those from the blank were mostly more negative than the measured ones.", "threshold_shift_of_all_cells_V": {"mean": -0.607, "standard_error": 0.07, "cells": 121, "mean_from_the_stack_with_no_layer": -0.352}, "r2SCAN": {"vacuum_step_hafnia_less_silica_eV": -0.952, "slab_gap_eV": 1.533, "highest_filled_state_shares": {"O": 0.93, "Si": 0.0, "Hf": 0.05, "Te": 0.01, "Ce": 0.01}, "lowest_empty_state_shares": {"O": 0.04, "Si": 0.0, "Hf": 0.0, "Te": 0.0, "Ce": 0.95}, "threshold_shift_V": -0.417, "largest_force_left_eV_per_angstrom": 0.106, "dopants": {"Ce": {"effective_coordination_number": 5.44, "oxygen_bond_angstrom": 2.232, "share_of_its_oxygens_on_Si": 0.3, "share_of_its_oxygens_on_Hf": 0.4}, "Te": {"effective_coordination_number": 3.41, "oxygen_bond_angstrom": 1.944, "share_of_its_oxygens_on_Si": 0.15, "share_of_its_oxygens_on_Hf": 0.62}}, "Si_O_Si_bridges": 44, "oxygens_on_one_Si": 8, "O_O_bonds": 0}, "structure_from_the_learned_potentials": {"cell_angstrom": [10.5, 10.5, 30.0], "elements": "O O Si O O O O Si Si O O Si O O O Si O O Si Si Si O O Si O O O Si O O Si Si O O O O O Si Si O O O Si Si O O Si O O Si O O O O O O O O O Si O Si Si O O O O Si Si O O Si Hf O O O Hf Hf O O O Hf O Hf O Hf Hf O O Hf Hf O O O O Hf O O O O Hf Hf O Hf Hf O O O O O O O O O Hf Hf Hf Hf O O O O O Hf O O Hf O O O O Hf O O O Hf Hf O O O Hf O O O O O O O O Te Te Ce Te O O O Ce Ce O O O Ce Te O O O O O", "tags": "100010111010110001101101111100110011101101010001000101011110010100001000112212121111212222222122211212122112112211121222122111111112122211221221111111111111111111111111", "positions_angstrom": [[0.343, 2.029, 12.451], [0.514, 7.755, 8.109], [7.578, 5.099, 6.148], [5.448, 2.96, 7.502], [9.679, 8.454, 11.818], [6.96, 9.418, 5.93], [0.241, 5.883, 12.292], [9.539, 3.008, 12.583], [2.915, 0.371, 9.65], [1.35, 4.02, 5.563], [3.226, 5.626, 11.678], [0.034, 3.964, 6.548], [1.586, 0.989, 10.369], [5.99, 0.651, 20.369], [3.249, 5.728, 5.794], [6.077, 6.374, 8.401], [7.47, 6.648, 5.574], [9.867, 6.194, 9.841], [1.682, 2.142, 11.521], [3.808, 7.034, 6.558], [7.23, 1.234, 12.039], [8.099, 2.336, 12.856], [5.039, 7.69, 5.729], [0.449, 5.21, 13.805], [1.801, 3.579, 10.797], [8.11, 9.481, 9.976], [7.506, 1.5, 10.456], [6.649, 6.509, 11.545], [6.71, 7.757, 7.834], [0.316, 5.029, 7.739], [7.934, 0.431, 9.316], [4.146, 0.579, 12.33], [4.504, 6.445, 7.932], [2.979, 3.756, 7.634], [9.293, 6.325, 16.951], [4.824, 1.255, 15.749], [9.552, 3.836, 11.183], [4.164, 3.02, 8.459], [9.539, 5.452, 11.222], [0.14, 9.084, 20.758], [4.05, 3.232, 5.311], [1.986, 5.902, 9.473], [5.555, 2.891, 5.895], [0.32, 6.799, 16.391], [9.461, 0.794, 8.742], [3.743, 1.508, 8.867], [9.966, 0.881, 7.212], [2.68, 7.422, 13.653], [0.534, 10.145, 6.9], [2.902, 4.169, 6.043], [2.411, 9.718, 8.639], [6.154, 6.267, 10.004], [6.595, 4.036, 5.383], [8.089, 5.801, 11.748], [0.008, 2.388, 6.935], [3.948, 10.064, 13.532], [1.853, 4.52, 14.077], [5.706, 5.996, 12.71], [2.939, 2.851, 16.679], [0.559, 6.25, 8.75], [9.084, 4.483, 5.982], [8.213, 9.036, 11.538], [1.488, 8.949, 7.553], [4.153, 4.018, 9.756], [8.576, 0.774, 6.402], [6.12, 1.372, 5.72], [6.996, 5.216, 7.683], [7.029, 0.372, 6.656], [2.828, 4.797, 10.392], [2.605, 8.134, 6.667], [6.599, 0.377, 8.281], [6.583, 7.89, 6.21], [5.015, 3.133, 16.744], [1.228, 9.537, 13.653], [6.438, 5.557, 24.681], [1.519, 0.309, 22.875], [4.265, 3.796, 20.435], [2.63, 9.056, 23.157], [9.799, 4.03, 13.84], [9.296, 3.807, 22.677], [2.823, 4.057, 19.061], [1.554, 5.636, 19.316], [2.114, 0.336, 16.112], [9.506, 3.788, 20.566], [3.996, 2.059, 24.646], [1.477, 8.992, 19.226], [0.044, 0.305, 24.262], [4.049, 0.31, 22.681], [9.245, 2.058, 24.637], [2.633, 2.058, 23.166], [7.88, 5.556, 23.153], [9.243, 5.561, 24.633], [6.44, 9.052, 24.682], [3.18, 2.026, 20.956], [1.187, 2.057, 24.689], [5.295, 0.303, 24.266], [4.047, 3.806, 22.682], [6.839, 2.229, 17.063], [6.032, 10.381, 17.967], [6.766, 3.804, 22.874], [4.047, 7.301, 20.542], [5.294, 7.304, 24.26], [2.768, 9.029, 21.011], [5.294, 3.805, 24.267], [7.882, 2.056, 23.159], [5.23, 8.997, 15.907], [0.143, 5.522, 20.786], [1.517, 3.807, 22.876], [2.794, 7.289, 18.99], [5.304, 8.849, 20.6], [9.294, 7.305, 22.67], [6.766, 0.305, 22.872], [8.124, 5.532, 21.009], [3.982, 6.73, 15.904], [6.816, 1.915, 19.121], [0.042, 3.806, 24.265], [6.906, 9.189, 19.444], [2.63, 5.558, 23.16], [1.186, 5.559, 24.683], [9.298, 0.31, 22.674], [8.147, 9.105, 21.069], [4.044, 7.304, 22.676], [6.439, 2.053, 24.686], [4.114, 0.178, 20.573], [1.059, 5.454, 17.052], [8.232, 2.126, 20.908], [9.627, 0.408, 20.506], [5.27, 5.746, 20.511], [0.247, 3.935, 18.785], [5.81, 5.052, 17.49], [5.628, 7.482, 18.398], [0.041, 7.306, 24.257], [4.695, 2.403, 18.725], [1.513, 7.307, 22.865], [3.996, 9.054, 24.632], [7.88, 9.055, 23.152], [6.84, 5.576, 19.305], [1.125, 8.163, 16.612], [6.764, 7.306, 22.864], [1.188, 9.053, 24.682], [9.464, 7.322, 20.575], [9.246, 9.057, 24.627], [3.995, 5.559, 24.637], [0.42, 2.355, 16.68], [6.275, 3.667, 20.025], [6.948, 8.074, 11.787], [7.949, 7.389, 19.211], [7.899, 10.33, 12.474], [0.456, 0.22, 18.85], [5.715, 6.948, 16.556], [6.291, 0.181, 16.127], [1.256, 8.204, 12.279], [1.783, 2.049, 15.401], [0.276, 7.304, 19.016], [5.639, 1.252, 12.318], [3.041, 1.818, 12.379], [3.929, 5.423, 13.75], [2.905, 9.002, 15.176], [2.99, 10.497, 18.921], [0.276, 2.146, 20.565], [0.151, 6.481, 14.769], [1.835, 1.96, 18.725], [9.718, 4.359, 17.181], [3.819, 10.295, 10.888], [2.821, 5.584, 21.041], [8.257, 0.28, 19.05], [8.361, 4.182, 18.709], [4.871, 4.062, 14.966]]}, "structure_after_r2SCAN": {"cell_angstrom": [10.5, 10.5, 30.0], "elements": "O O Si O O O O Si Si O O Si O O O Si O O Si Si Si O O Si O O O Si O O Si Si O O O O O Si Si O O O Si Si O O Si O O Si O O O O O O O O O Si O Si Si O O O O Si Si O O Si Hf O O O Hf Hf O O O Hf O Hf O Hf Hf O O Hf Hf O O O O Hf O O O O Hf Hf O Hf Hf O O O O O O O O O Hf Hf Hf Hf O O O O O Hf O O Hf O O O O Hf O O O Hf Hf O O O Hf O O O O O O O O Te Te Ce Te O O O Ce Ce O O O Ce Te O O O O O", "tags": "100010111010110001101101111100110011101101010001000101011110010100001000112212121111212222222122211212122112112211121222122111111112122211221221111111111111111111111111", "positions_angstrom": [[0.26, 2.074, 12.382], [0.514, 7.755, 8.109], [7.578, 5.099, 6.148], [5.448, 2.96, 7.502], [9.53, 8.5, 11.998], [6.96, 9.418, 5.93], [0.236, 5.949, 12.302], [9.48, 3.078, 12.56], [2.896, 0.383, 9.646], [1.35, 4.02, 5.563], [3.21, 5.585, 11.684], [0.034, 3.964, 6.548], [1.547, 0.991, 10.339], [6.051, 0.711, 20.348], [3.249, 5.728, 5.794], [6.077, 6.374, 8.401], [7.47, 6.648, 5.574], [9.878, 6.253, 9.849], [1.613, 2.173, 11.469], [3.808, 7.034, 6.558], [7.15, 1.322, 12.02], [8.037, 2.414, 12.835], [5.039, 7.69, 5.729], [0.435, 5.243, 13.803], [1.746, 3.594, 10.723], [8.12, 9.524, 10.031], [7.488, 1.541, 10.439], [6.607, 6.554, 11.545], [6.71, 7.757, 7.834], [0.316, 5.029, 7.739], [7.931, 0.45, 9.325], [4.091, 0.652, 12.314], [4.504, 6.445, 7.932], [2.979, 3.756, 7.634], [9.349, 6.349, 16.985], [4.927, 1.317, 15.704], [9.482, 3.93, 11.177], [4.164, 3.02, 8.459], [9.522, 5.544, 11.24], [0.196, 9.155, 20.78], [4.05, 3.232, 5.311], [1.995, 5.911, 9.447], [5.555, 2.891, 5.895], [0.366, 6.832, 16.4], [9.461, 0.794, 8.742], [3.743, 1.508, 8.867], [9.966, 0.881, 7.212], [2.608, 7.497, 13.701], [0.534, 10.145, 6.9], [2.902, 4.169, 6.043], [2.411, 9.718, 8.639], [6.155, 6.256, 10.0], [6.595, 4.036, 5.383], [8.095, 5.957, 11.772], [0.008, 2.388, 6.935], [3.899, 10.147, 13.524], [1.83, 4.536, 14.069], [5.688, 5.993, 12.703], [3.006, 2.913, 16.64], [0.559, 6.25, 8.75], [9.084, 4.483, 5.982], [8.092, 9.091, 11.601], [1.488, 8.949, 7.553], [4.146, 4.013, 9.755], [8.576, 0.774, 6.402], [6.12, 1.372, 5.72], [6.996, 5.216, 7.683], [7.029, 0.372, 6.656], [2.813, 4.8, 10.376], [2.605, 8.134, 6.667], [6.599, 0.377, 8.281], [6.583, 7.89, 6.21], [5.091, 3.19, 16.698], [1.177, 9.63, 13.794], [6.503, 5.626, 24.69], [1.584, 0.378, 22.884], [4.332, 3.869, 20.426], [2.695, 9.125, 23.166], [9.766, 4.086, 13.819], [9.361, 3.876, 22.685], [2.871, 4.11, 19.058], [1.614, 5.705, 19.314], [2.215, 0.375, 16.196], [9.554, 3.862, 20.578], [4.061, 2.128, 24.654], [1.529, 9.07, 19.258], [0.108, 0.374, 24.271], [4.114, 0.378, 22.69], [9.309, 2.127, 24.645], [2.698, 2.127, 23.174], [7.945, 5.625, 23.162], [9.308, 5.63, 24.641], [6.504, 9.121, 24.69], [3.254, 2.097, 20.946], [1.252, 2.126, 24.698], [5.359, 0.372, 24.275], [4.111, 3.875, 22.69], [6.918, 2.296, 17.049], [6.087, 10.452, 17.934], [6.83, 3.873, 22.883], [4.069, 7.37, 20.579], [5.358, 7.373, 24.268], [2.822, 9.103, 21.027], [5.359, 3.874, 24.276], [7.947, 2.125, 23.167], [5.364, 9.072, 15.826], [0.208, 5.582, 20.788], [1.581, 3.876, 22.884], [2.855, 7.367, 19.0], [5.344, 8.9, 20.535], [9.358, 7.374, 22.678], [6.831, 0.374, 22.88], [8.178, 5.596, 21.003], [4.067, 6.824, 15.89], [6.876, 2.001, 19.111], [0.106, 3.875, 24.273], [6.957, 9.257, 19.415], [2.695, 5.627, 23.168], [1.25, 5.628, 24.692], [9.362, 0.379, 22.683], [8.194, 9.185, 21.06], [4.109, 7.373, 22.684], [6.504, 2.122, 24.694], [4.182, 0.243, 20.588], [1.121, 5.498, 17.046], [8.291, 2.194, 20.908], [9.665, 0.472, 20.511], [5.305, 5.84, 20.408], [0.293, 4.009, 18.785], [5.901, 5.132, 17.428], [5.779, 7.566, 18.266], [0.106, 7.375, 24.265], [4.786, 2.518, 18.703], [1.578, 7.376, 22.873], [4.061, 9.123, 24.64], [7.945, 9.124, 23.16], [6.909, 5.652, 19.272], [1.171, 8.197, 16.591], [6.829, 7.375, 22.873], [1.253, 9.122, 24.69], [9.522, 7.39, 20.588], [9.31, 9.126, 24.635], [4.059, 5.628, 24.645], [0.489, 2.386, 16.696], [6.343, 3.749, 20.052], [6.801, 8.145, 11.759], [8.022, 7.45, 19.227], [7.738, 10.399, 12.501], [0.506, 0.289, 18.872], [5.836, 6.982, 16.463], [6.389, 0.249, 16.104], [1.142, 8.335, 12.405], [1.844, 2.05, 15.435], [0.339, 7.378, 19.03], [5.555, 1.386, 12.271], [2.956, 1.86, 12.349], [3.892, 5.502, 13.767], [2.993, 9.05, 15.226], [3.041, 10.579, 18.95], [0.338, 2.22, 20.569], [0.149, 6.503, 14.783], [1.877, 2.031, 18.76], [9.764, 4.391, 17.184], [3.796, 10.335, 10.889], [2.874, 5.645, 21.041], [8.317, 0.352, 19.038], [8.418, 4.218, 18.7], [4.933, 4.158, 14.96]]}, "run_times": ["melt and quench of 2 cells with the learned potential PET-MAD, 64 runs (168 atoms): 3,313 to 7,117 s each on 4 vCPUs (AMD EPYC).", "r²SCAN relaxation, 127 runs (168 atoms): 425 to 18,325 s each on 16 vCPUs (AMD EPYC, Intel Xeon).", "HSE06 single point, 4 runs (168 atoms): 764 to 3,109 s each on 16 vCPUs (AMD EPYC, Intel Xeon)."]}